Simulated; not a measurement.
{"formula": "LiMnO2", "space_group": "I4_1/amd", "property": "altermagnetism and spin splitting", "method": {"name": "r²SCAN+U (U = 1.7 eV on Mn)", "program": "dft", "known_error": "Its classing of a given order agreed with a second analysis for all 137 antiferromagnets in our tests, and r²SCAN overstated the largest splitting by 40% in the one metal that we set against photoemission (Yang et al., arXiv:2405.12575)."}, "notes": ["These values belong to the calculated collinear order, which may well not be the real one, and another order would have others.", "The remaining notes are on the crystal's structure and ground state.", "A real form can lie above another if it is made at high pressure or temperature. DFT can also misrank two forms, as r²SCAN puts rutile above anatase, and hcp Co above bcc.", "In our tests on oxides, the gap in r²SCAN with a U missed measured ones by 0.5 eV on average, and was about as often too wide as too narrow.", "r²SCAN+U can choose the wrong magnetic order, or give one to a crystal that really has none."], "caution": "The crystal's structure or ground state is in some doubt; see the notes after the results.", "values": {"is_altermagnet": true, "largest_spin_moment_within_a_sphere_μB": 3.3, "wave_type": "d", "mean_splitting_in_the_top_1_eV_of_filled_states_eV": 0.079, "mean_splitting_in_the_bottom_1_eV_of_empty_states_eV": 0.012, "largest_splitting_in_those_filled_states_eV": 0.305, "is_clearly_below_other_sorts_of_order": null}, "measured": ["Measured on LiMnO2 (Pmmn): ordered moment 3.69 μB (for Mn, 11 K, neutron powder diffraction).", "Measured on LiMnO2 (Pmmn): ordered moment 3.69 μB (for Mn, at 11 K, by neutron diffraction, on a powder)."], "structure": {"origin_choice": 2, "cell": {"a": 5.656, "c": 9.241}, "sites": [["Li", "8c", 0, 0, 0], ["Mn", "8d", 0, 0, 0.5], ["O", "16h", 0, 0.0187, 0.2494]], "relaxed_in": "r²SCAN+U (U = 1.7 eV on Mn)", "starting_structure": "a measured one from the Crystallography Open Database"}, "ground_state": {"method": "r²SCAN+U", "program": "dft", "energy_above_hull_meV_per_atom": 17, "magnetic_order": "antiferromagnetic"}, "notes_on_the_results": {"notes": ["In the calculated order, spins are opposed in all of the Mn–Mn pairs at 2.83 Å and in half at 3.06 Å. The real crystal's pattern can be another.", "It is an altermagnet, of d-wave type. No translation or inversion takes one spin's atoms to the other's, but a twofold rotation does. So the two spins' bands are split, with a sign that changes across two surfaces through Γ. Of the orders that were searched, the best that isn't an altermagnet lies 0.5 meV per Mn higher. That compares the best order of each sort on the structure and k-points of the search's rougher runs, and so leaves out what each gains by relaxing. An order that alternates from cell to cell is no altermagnet. For each of the 4 distinct ways to double the cell, the one that is most like this order was also run, with no atom moved from this order's own relaxed structure. The lowest of those, which alternates across the (001) planes, lies 1.1 meV per Mn higher. The energy that is given for the best other order counts the lowest of the doubled cells too.", "The splittings leave out spin–orbit coupling, and are between each band and the same band of the other spin at its k-point. A mean splitting is over a mesh of 1,009 k-points that is skewed to keep off the planes where symmetry allows no splitting. The largest splitting found in the top 1 eV of the filled states is 0.31 eV, between −0.42 and −0.12 eV from the valence top, at a point near k = (0.25, 0.25, 0.5). Bands are paired in order of energy, which understates a splitting where they cross. Here k is in the reciprocal axes of the conventional cell.", "The remaining notes are on the crystal's structure and ground state.", "The crystal lies 17 meV per atom above another structure of this formula, one built by analogy with a form of LiDyO₂, in space group P2_1/c.", "In its magnetic order, a distortion strains the crystal by up to 0.2%, which is averaged out in the structure that is given."]}, "run_times": {"this_property": ["r²SCAN+U single point with band energies (16 atoms, 245 k-points, bands at 504 k-points, spin-polarised): 36 s on 16 vCPUs (AMD EPYC).", "r²SCAN+U single point, 5 runs (spin-polarised): from 11 s (16 atoms, 128 k-points) to 30 s (32 atoms, 64 k-points) on 16 vCPUs (AMD EPYC), summing to 1.8 min.", "Together these used 38 vCPU-minutes."]}}